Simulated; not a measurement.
{"formula": "PtTiF6", "space_group": "C2/m", "property": "band gap", "method": {"name": "HSE06, without phonons or spin–orbit coupling, but for the values that name the coupling", "program": "dft", "known_error": "We have no test on such crystals, and in our tests on nine compounds of Pd, Pt or Ir without moments, none an oxide, fluoride or chloride, HSE06 missed the measured gap by 0.3 eV on average, either way."}, "notes": ["If this gap lies between the filled and the empty d levels of Pt, excitations within that shell can absorb light far below it.", "HSE06's band edges were sought on its k-mesh, at points where the ground state's bands lie at or near their edges, and where its own levels pointed to a narrower gap. So a place that symmetry doesn't fix is usually taken from those bands, and is only rough.", "The change that spin–orbit coupling makes to the gap is from HSE06 made self-consistent with it.", "Coordinates of k are in the reciprocal axes of the conventional cell."], "structure": {"cell": {"a": 8.783, "b": 5.49, "c": 4.705, "beta": 109.68}, "sites": [["Pt", "2a", 0, 0, 0], ["Ti", "2d", 0, 0.5, 0.5], ["F", "4i", 0.3175, 0, 0.5903], ["F", "8j", 0.0895, 0.2514, 0.7993]], "relaxed_in": "r²SCAN+rVV10", "starting_structure": "a calculated one from the Alexandria database"}, "values": {"band_gap_eV": 3.12, "gap_type": "indirect", "valence_top_at": "zone-boundary point k = (0, 0, 0.5)", "conduction_bottom_at": "near k = (0, 0.5, 0.5)", "least_direct_gap_eV": 3.17, "least_direct_gap_at": "near k = (0, 0.47, 0.5)", "band_gap_with_spin_orbit_eV": 2.87, "least_direct_gap_with_spin_orbit_eV": 2.96}, "ground_state": {"method": "r²SCAN+rVV10", "program": "dft", "energy_above_hull_meV_per_atom": 94, "band_gap_eV": 1.76, "band_gap_with_spin_orbit_eV": 1.5, "magnetic_order": "none"}, "notes_on_the_results": {"notes": ["The remaining notes are on the crystal's structure and ground state.", "The crystal's relaxation began in space group P-1 with 8 atoms in the primitive cell, and ended within 0.03 Å of the higher symmetry of space group C2/m."]}, "run_times": {"this_property": ["HSE06 single point with band energies, 2 runs (8 atoms): 9 s (36 k-points, bands at 3 k-points) and 13 s (100 k-points, bands at 9 k-points) on 16 vCPUs (AMD EPYC).", "HSE06+SOC single point with band energies (8 atoms, 36 k-points, bands at 3 k-points): 37 s on 16 vCPUs (AMD EPYC).", "Together these used 16 vCPU-minutes."]}}